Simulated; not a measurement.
{"formula": "RuSi", "space_group": "P2_13", "property": "Seebeck coefficient against doping and temperature", "of": {"carriers": "electrons"}, "method": {"name": "Boltzmann equation at a constant relaxation time, on r²SCAN's bands with spin–orbit coupling", "program": "The DFT code and BoltzTraP2 26.3.1", "known_error": "In our tests on 18 doped crystals with gaps under 1 eV in r²SCAN, it missed 76 measured coefficients by 24 μV/K in the median, and nine in ten by under 100."}, "notes": ["BoltzTraP2 interpolated the bands from 323 k-points that symmetry leaves distinct, and misses further points near the edges by about 1 meV.", "In an intermetallic compound of a transition metal, HSE06 can make the gap far too wide.", "Each mass is that of one parabolic band with as many electrons and the same conductivity or Seebeck coefficient. Those are of the electrons alone, and count the undoped crystal's own among them.", "While one sign of carrier conducts, the coefficient depends on how the relaxation time changes with energy, and not on its length. The second set of values has scattering in proportion to the density of states, which in doped crystals missed measurements by more, nearly always falling short, and sometimes had the wrong sign.", "Doping only moves the Fermi level in the static crystal's bands, which is crude at 10²¹ per cm³. Phonon drag and polarons are left out, and whether the crystal can be so doped or so heated isn't calculated.", "The remaining notes are on the crystal's structure and ground state.", "In an intermetallic compound, boride, carbide or silicide of a transition metal, the gap in r²SCAN can be too wide as well as too narrow."], "caution": "Some of these results are doubtful; see the notes after them.", "values": {"net_doping_per_cm3": [1e+18, 1e+19, 1e+20, 1e+21], "seebeck_coefficient_microvolt_per_K": {"300 K": [-148, -351, -382, -192], "600 K": [-69, -77, -152, -227], "900 K": [-36, -38, -58, -169]}, "seebeck_coefficient_with_scattering_by_density_of_states_microvolt_per_K": {"300 K": [168, -47, -356, -185], "600 K": [67, 60, -13, -218], "900 K": [57, 55, 37, -114]}, "conductivity_over_relaxation_time_1e18_per_ohm_m_s": {"300 K": [0.23, 0.3, 1.8, 17], "600 K": [4.3, 4.3, 4.7, 16], "900 K": [13, 13, 13, 19]}, "undoped_seebeck_coefficient_microvolt_per_K": {"300 K": -116, "600 K": -68, "900 K": -35}, "undoped_seebeck_coefficient_with_scattering_by_density_of_states_microvolt_per_K": {"300 K": 186, "600 K": 68, "900 K": 57}, "undoped_conductivity_over_relaxation_time_1e18_per_ohm_m_s": {"300 K": 0.23, "600 K": 4.3, "900 K": 13}, "undoped_carriers_of_each_sign_per_cm3": {"300 K": 7.2e+18, "600 K": 1.5e+20, "900 K": 4.9e+20}, "fermi_level_above_the_conduction_band_bottom_eV": {"300 K": [-0.13, -0.11, -0.06, 0.01], "600 K": [-0.14, -0.14, -0.13, -0.04], "900 K": [-0.15, -0.15, -0.15, -0.08]}, "conductivity_mass_in_electron_masses": {"300 K": [1.6, 1.6, 1.6, 1.7], "600 K": [1.8, 1.8, 1.8, 1.8], "900 K": [2.0, 2.0, 2.0, 2.0]}, "seebeck_mass_in_electron_masses": {"300 K": [9.4, 9.4, 9.4, 8.9], "600 K": [7.1, 7.1, 7.1, 6.8], "900 K": [5.6, 5.6, 5.6, 5.5]}, "highest_power_factor_over_relaxation_time_1e10_W_per_m_K2_s": {"300 K": 62, "600 K": 82, "900 K": 55}, "doping_at_that_power_factor_per_cm3": {"300 K": 1e+21, "600 K": 1e+21, "900 K": 1e+21}, "seebeck_coefficient_at_that_power_factor_microvolt_per_K": {"300 K": -192, "600 K": -227, "900 K": -169}, "gap_of_these_bands_eV": 0.22}, "structure": {"cell": {"a": 4.705}, "sites": [["Ru", "4a", 0.1205, 0.1205, 0.1205], ["Si", "4a", 0.4123, 0.4123, 0.4123]], "relaxed_in": "r²SCAN", "starting_structure": "a calculated one from the Materials Project"}, "ground_state": {"method": "r²SCAN", "program": "dft", "energy_above_hull_meV_per_atom": 0, "magnetic_order": "none"}, "notes_on_the_results": {"notes": ["The undoped crystal's own electrons and holes change the coefficient by 10 μV/K or more up to 10¹⁹ per cm³ at 300 K, up to 10²¹ at 600 K and up to 10²¹ at 900 K, and the second set's often at heavier doping and lower temperature too. Those values hang on the gap, and on giving electrons and holes the same relaxation time. HSE06 gives these bands a gap of 0.64 eV.", "The bands have a gap of 0.22 eV, against a gap of 0.30 eV without spin–orbit coupling.", "Within 0.3 eV of their bottom, the conduction bands have minima at a point near k = (0.33, 0, 0.19) (one valley, with one spin) and at a point near k = (0.32, 0.21, 0) (one valley, with one spin, 0.05 eV higher). Here k is in the reciprocal axes of the conventional cell. Valleys with a barrier of under 15 meV between them count as one. Where the coupling parts the spins, a valley that is named for a point may lie beside it.", "The undoped values hang on the gap, and the coefficient above all on the assumption that electrons and holes have the same relaxation time. At 300, 600 and 900 K the two sets disagree even in its sign, so the bands alone don't settle it.", "The highest power factor is sought among the dopings of 10¹⁷ to 10²¹ per cm³ that give the coefficient the carriers' own sign, and leave the Fermi level within 0.5 eV of the gap. At 300, 600 and 900 K it is still rising at one of those limits."]}, "run_times": {"this_property": ["r²SCAN+SOC single point with band energies, 3 runs (8 atoms, 250 k-points): from 21 s (bands at 35 k-points) to 51 s (bands at 165 k-points) on 16 vCPUs (AMD EPYC), summing to 97 s.", "BoltzTraP2, band interpolation and Boltzmann transport (8 atoms, 18 bands, 323 irreducible k-points): 10 s on 4 vCPUs (AMD EPYC).", "BoltzTraP2, band interpolation and search for valleys (8 atoms, 18 bands, 323 irreducible k-points): 5 s on 4 vCPUs (AMD EPYC).", "Together these used 27 vCPU-minutes."]}}